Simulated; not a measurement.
{"series": "Core levels of the products of the adsorption of fluorinating gases on Mo(110), with half a layer of O in threefold hollows (2×1)", "what_changes": "the gas", "about": "These values are gathered from the members' own records, and the series may have further members that aren't given here. A pair of members is compared in the methods that have both. The methods disagree on it if two put it in opposite orders, each by more than any stated margin, and it's otherwise too close to tell if one is within that margin. Signs are counted likewise. A percentage is null where the mean size is within the margin. Agreement between methods doesn't show that they're right.", "quantities": [{"quantity": "F 1s binding energy from the Fermi level, in eV", "methods_and_checks": ["Plane-wave PAW DFT in VASP 6.6.1, as the difference of total energies with and without a core hole, corrected on a surface for the hole's periodic images. Each functional takes the same structure, which r²SCAN+rVV10 in our DFT code relaxed, mostly from a learned potential's proposal. Each element's binding energies are tied to one measured line, so the functionals' agreement on their size shows little, and it's their changes between members that test them. The runs have a frozen core, and on our test molecules r²SCAN's 2p shifts of Al, Si, P and S were on average 6 to 7% larger than all-electron PySCF's, by up to 0.6 eV, and some metals' were off by as large a share or more. A small shift whose initial- and final-state parts nearly cancel can be off by a larger one. A member with unlike atoms of an element gives the sort that its note names. Unless the quantity names an element, that atom can be of another element from one member to the next, as the one that binds comes first. Outside metals each face has its own zero, its vacuum level, so a change of binding energy between faces includes that of their potentials, and spectra wouldn't show it as it stands. Members can differ in their site and coverage, and their own records have the known errors."], "members": [{"member": "HF", "note": "1s of F, bonded to 3 Mo of the surface; its sort is unchecked against measurements", "r²SCAN": 684.73, "RPBE": 684.67, "PBEsol": 684.82}, {"member": "F2", "note": "1s of F, bonded to 3 Mo of the surface; its sort is unchecked against measurements", "r²SCAN": 684.38, "RPBE": 684.34, "PBEsol": 684.48}, {"member": "NF3", "note": "1s of F, bonded to 2 Mo of the surface; the mean of 1 at 683.45 and 2 at 683.79 in r²SCAN; its sort is unchecked against measurements", "r²SCAN": 683.68, "RPBE": 683.69, "PBEsol": 683.81}, {"member": "SF6", "note": "1s of F, bonded to 3 Mo of the surface; its sort is unchecked against measurements", "r²SCAN": 684.52, "RPBE": 684.47, "PBEsol": 684.61}, {"member": "ClF3", "note": "1s of F, bonded to 3 Mo of the surface; its sort is unchecked against measurements", "r²SCAN": 684.52, "RPBE": 684.47, "PBEsol": 684.62}, {"member": "XeF2", "note": "1s of F, bonded to 3 Mo of the surface; its sort is unchecked against measurements", "r²SCAN": 684.36, "RPBE": 684.32, "PBEsol": 684.46}], "agreement": {"margin": 0.1, "all methods": {"on_each_member's_sign": {"agree": 6, "disagree": 0}, "on_each_pair's_order": {"agree": 13, "disagree": 0, "too_close_to_tell": 2}}, "RPBE against r²SCAN": {"on_each_member's_sign": {"agree": 6, "disagree": 0}, "on_each_pair's_order": {"agree": 13, "disagree": 0, "too_close_to_tell": 2}, "mean_difference": -0.0383, "mean_absolute_difference_as_percent_of_the_mean_size": 0.0, "mean_absolute_difference_in_changes_between_members_as_percent_of_their_mean_size": 6.6}, "PBEsol against r²SCAN": {"on_each_member's_sign": {"agree": 6, "disagree": 0}, "on_each_pair's_order": {"agree": 13, "disagree": 0, "too_close_to_tell": 2}, "mean_difference": 0.102, "mean_absolute_difference_as_percent_of_the_mean_size": 0.0, "mean_absolute_difference_in_changes_between_members_as_percent_of_their_mean_size": 3.9}}}, {"quantity": "shift of the named atom's line from the free molecule's, in eV", "methods_and_checks": ["Plane-wave PAW DFT in VASP 6.6.1, as the difference of total energies with and without a core hole, corrected on a surface for the hole's periodic images. Each functional takes the same structure, which r²SCAN+rVV10 in our DFT code relaxed, mostly from a learned potential's proposal. Each element's binding energies are tied to one measured line, so the functionals' agreement on their size shows little, and it's their changes between members that test them. The runs have a frozen core, and on our test molecules r²SCAN's 2p shifts of Al, Si, P and S were on average 6 to 7% larger than all-electron PySCF's, by up to 0.6 eV, and some metals' were off by as large a share or more. A small shift whose initial- and final-state parts nearly cancel can be off by a larger one. A member with unlike atoms of an element gives the sort that its note names. Unless the quantity names an element, that atom can be of another element from one member to the next, as the one that binds comes first. Outside metals each face has its own zero, its vacuum level, so a change of binding energy between faces includes that of their potentials, and spectra wouldn't show it as it stands. Members can differ in their site and coverage, and their own records have the known errors."], "members": [{"member": "HF", "note": "1s of F, bonded to 3 Mo of the surface; counted from free HF's F bonded to H; its sort is unchecked against measurements", "r²SCAN": -4.49, "RPBE": -4.74, "PBEsol": -4.33}, {"member": "F2", "note": "1s of F, bonded to 3 Mo of the surface; counted from free F2's F bonded to F; its sort is unchecked against measurements", "r²SCAN": -7.27, "RPBE": -7.43, "PBEsol": -7.21}, {"member": "NF3", "note": "1s of F, bonded to 2 Mo of the surface; the mean of 1 at -6.25 and 2 at -5.91 in r²SCAN; counted from free NF3's F bonded to N; its sort is unchecked against measurements", "r²SCAN": -6.02, "RPBE": -6.0, "PBEsol": -5.8}, {"member": "SF6", "note": "2p3/2 of S in F3S, bonded to 3 F, and to O of the surface; counted from free SF6's S bonded to 6 F; its sort is unchecked against measurements", "r²SCAN": -6.78, "RPBE": -6.73, "PBEsol": -6.5}, {"member": "ClF3", "note": "2p3/2 of Cl, bonded to 3 Mo of the surface; counted from free ClF3's Cl bonded to 3 F; its sort is unchecked against measurements", "r²SCAN": -9.0, "RPBE": -8.82, "PBEsol": -8.59}, {"member": "XeF2", "note": "1s of F, bonded to 3 Mo of the surface; counted from free XeF2's F bonded to Xe; its sort is unchecked against measurements", "r²SCAN": -1.88, "RPBE": -2.05, "PBEsol": -1.85}], "agreement": {"margin": 0.1, "all methods": {"on_each_member's_sign": {"agree": 6, "disagree": 0}, "on_each_pair's_order": {"agree": 15, "disagree": 0}}, "RPBE against r²SCAN": {"on_each_member's_sign": {"agree": 6, "disagree": 0}, "on_each_pair's_order": {"agree": 15, "disagree": 0}, "mean_difference": -0.055, "mean_absolute_difference_as_percent_of_the_mean_size": 2.3, "mean_absolute_difference_in_changes_between_members_as_percent_of_their_mean_size": 6.7}, "PBEsol against r²SCAN": {"on_each_member's_sign": {"agree": 6, "disagree": 0}, "on_each_pair's_order": {"agree": 15, "disagree": 0}, "mean_difference": 0.193, "mean_absolute_difference_as_percent_of_the_mean_size": 3.3, "mean_absolute_difference_in_changes_between_members_as_percent_of_their_mean_size": 5.9}}}, {"quantity": "shift from the substrate's own line, of a surface atom that the species has changed, in eV", "methods_and_checks": ["Plane-wave PAW DFT in VASP 6.6.1, as the difference of total energies with and without a core hole, corrected on a surface for the hole's periodic images. Each functional takes the same structure, which r²SCAN+rVV10 in our DFT code relaxed, mostly from a learned potential's proposal. Each element's binding energies are tied to one measured line, so the functionals' agreement on their size shows little, and it's their changes between members that test them. The runs have a frozen core, and on our test molecules r²SCAN's 2p shifts of Al, Si, P and S were on average 6 to 7% larger than all-electron PySCF's, by up to 0.6 eV, and some metals' were off by as large a share or more. A small shift whose initial- and final-state parts nearly cancel can be off by a larger one. A member with unlike atoms of an element gives the sort that its note names. Unless the quantity names an element, that atom can be of another element from one member to the next, as the one that binds comes first. Outside metals each face has its own zero, its vacuum level, so a change of binding energy between faces includes that of their potentials, and spectra wouldn't show it as it stands. Members can differ in their site and coverage, and their own records have the known errors."], "members": [{"member": "HF", "note": "3d5/2 of surface Mo bonded to O and 10 Mo, and to F of the species; its sort is unchecked against measurements", "r²SCAN": 0.26, "RPBE": 0.22, "PBEsol": 0.22}, {"member": "F2", "note": "3d5/2 of surface Mo bonded to O and 10 Mo, and to F of the species; its sort is unchecked against measurements", "r²SCAN": 0.23, "RPBE": 0.18, "PBEsol": 0.19}, {"member": "NF3", "note": "3d5/2 of surface Mo bonded to O and 9 Mo, and to N and F of the species; its sort is unchecked against measurements", "r²SCAN": 0.54, "RPBE": 0.49, "PBEsol": 0.48}, {"member": "SF6", "note": "3d5/2 of surface Mo bonded to O and 10 Mo, and to F of the species; its sort is unchecked against measurements", "r²SCAN": 0.44, "RPBE": 0.38, "PBEsol": 0.38}, {"member": "ClF3", "note": "3d5/2 of surface Mo bonded to O and 10 Mo, and to F of the species; its sort is unchecked against measurements", "r²SCAN": 0.31, "RPBE": 0.26, "PBEsol": 0.26}, {"member": "XeF2", "note": "3d5/2 of surface Mo bonded to O and 10 Mo, and to F of the species; its sort is unchecked against measurements", "r²SCAN": 0.22, "RPBE": 0.17, "PBEsol": 0.18}], "agreement": {"margin": 0.1, "all methods": {"on_each_member's_sign": {"agree": 6, "disagree": 0}, "on_each_pair's_order": {"agree": 8, "disagree": 0, "too_close_to_tell": 7}}, "RPBE against r²SCAN": {"on_each_member's_sign": {"agree": 6, "disagree": 0}, "on_each_pair's_order": {"agree": 8, "disagree": 0, "too_close_to_tell": 7}, "mean_difference": -0.05, "mean_absolute_difference_as_percent_of_the_mean_size": 15.0, "mean_absolute_difference_in_changes_between_members_as_percent_of_their_mean_size": 4.4}, "PBEsol against r²SCAN": {"on_each_member's_sign": {"agree": 6, "disagree": 0}, "on_each_pair's_order": {"agree": 8, "disagree": 0, "too_close_to_tell": 7}, "mean_difference": -0.0483, "mean_absolute_difference_as_percent_of_the_mean_size": 14.5, "mean_absolute_difference_in_changes_between_members_as_percent_of_their_mean_size": 7.5}}}]}